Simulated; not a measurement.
{"formula": "TiCr2", "space_group": "P6_3/mmc", "property": "relaxed structure and ground state", "method": {"name": "r²SCANh", "program": "dft", "in_general": "The crystal is relaxed with density functional theory in a plane-wave PAW code, using r²SCANh, a hybrid of r²SCAN with a tenth of exact exchange, with spin. DFT starts from a learned potential's guess (PET-MAD or PET-OMat) where that lies near the starting structure, and from the starting structure too where the guess goes far. A few collinear magnetic orders are tried wherever a moment survives, and the relaxation keeps the starting symmetry unless such an order lowers it. All this is at 0 K, for perfectly ordered crystals, without zero-point energy, spin–orbit coupling, a Hubbard U or long-range dispersion forces. Here r²SCAN relaxes each crystal first and searches its magnetic orders. r²SCANh then relaxes it again on a coarser k-mesh, and its energy is corrected to the usual mesh by the change that r²SCAN shows between the two. That leaves an error of about 2 meV per atom in an insulator, and up to 20 in a metal. Where both functionals give a crystal no moments and a gap of over 0.15 eV, and r²SCAN shows that the coarser mesh displaces its structure, that is corrected in the same way.", "caveats": ["In a magnetic alloy or element, r²SCANh has several states of the d orbitals, and one of lower symmetry may lie below this one. In our tests in HSE06 one did in four of eight such metals, by 0.04 to 0.21 eV per atom."]}, "notes": ["In a magnetic alloy or element, r²SCANh has several states of the d orbitals, and one of lower symmetry may lie below this one. In our tests in HSE06 one did in four of eight such metals, by 0.04 to 0.21 eV per atom.", "r²SCANh began from r²SCAN's result, and ran on a coarser k-mesh. Its energy is corrected to the usual mesh by the change that r²SCAN shows between the two, which in a metal leaves it uncertain by 5 to 20 meV per atom."], "structure": {"cell": {"a": 4.871, "c": 7.778}, "sites": [["Ti", "4f", "1/3", "2/3", 0.0602], ["Cr", "2a", 0, 0, 0], ["Cr", "6h", 0.8301, 0.6602, 0.25]], "relaxed_in": "r²SCANh", "starting_structure": "a measured one from the Crystallography Open Database", "before_relaxation": {"space_group": "P6_3/mmc", "cell": {"a": 4.932, "c": 8.005}, "sites": [["Ti", "4f", "1/3", "2/3", 0.0625], ["Cr", "2a", 0, 0, 0], ["Cr", "6h", 0.833, 0.666, 0.25]]}}, "values": {"volume_Å3_per_atom": 13.32, "density_g_per_cm3": 6.31, "band_gap_eV": 0.0, "magnetic_order": "ferrimagnetic", "net_spin_moment_μB_per_formula_unit": 0.11, "largest_atomic_spin_moment_μB": 1.38}, "measured": ["Measured at an unlisted temperature: a = 4.932 Å and c = 8.005 Å (Dopovidi Akademii Nauk Ukrains'koi RSR, Seriya A: Fiziko-Tekhnichni ta Matematichni Nauki, page 837, 1970; COD 1525361). The relaxed volume is 5.2% smaller. In the measured cell, the relaxed fractional coordinates put every atom within 0.03 Å of its measured place."], "notes_on_the_results": {"notes": ["Relaxed TiCr₂: space group P6_3/mmc, 12 atoms in the primitive cell, 13.32 Å³ per atom, 6.31 g/cm³", "Neighbours: Ti has 12 Cr (3 at 2.78 and 9 at 2.85 Å) and 4 Ti (1 at 2.95 and 3 at 2.96 Å). Cr1 has 6 Cr at 2.42 Å and 6 Ti at 2.85 Å [icosahedron]. Cr2 has 6 Cr (2 at 2.39, 2 at 2.42 and 2 at 2.48 Å) and 6 Ti (2 at 2.78 and 4 at 2.85 Å) [icosahedron].", "Formation energy: 0.403 eV per atom, from hcp Ti (space group P6_3/mmc) and antiferromagnetic bcc Cr (space group Im-3m).", "Magnetism: ferrimagnetic, with a net moment of 0.11 μB per formula unit (μ₀M = 0.031 T). Spins are parallel out to 2.39 Å, and opposed in all of the Cr1–Cr2 pairs at 2.42 Å and in none of the Cr2–Cr2 pairs at 2.48 Å. The moments within atomic spheres, whose radii are about 0.4 of each atom's shortest bond and so grow with it, are Ti −0.21, Cr1 −1.38, Cr2 0.71 μB. r²SCAN gives smaller moments or none. These came from a start with parallel high spins in r²SCANh, which ended 12 meV per atom below its run from r²SCAN's state, before any atom moved. Opposed spins of that size weren't tried, so they may lie lower.", "r²SCAN had relaxed the crystal to 13.25 Å³ per atom.", "Band gap (r²SCANh): none, so it is a metal."]}, "run_times": {"this_calculation": ["r²SCAN single point, 15 runs (12 atoms): from 7 s (100 k-points) to 38 s (320 k-points, spin-polarised, light settings) on 4 vCPUs (AMD EPYC), summing to 4.3 min.", "r²SCAN single point, 16 runs (spin-polarised): from 12 s (12 atoms, 320 k-points, light settings) to 91 s (24 atoms, 160 k-points, light settings) on 16 vCPUs, summing to 8.2 min.", "r²SCAN relaxation, 7 runs (12 atoms): from 8 s (320 k-points, 5 steps) to 97 s (320 k-points, spin-polarised, 7 steps) on 16 vCPUs (AMD EPYC), summing to 4.2 min.", "r²SCAN single point, 3 runs (12 atoms, spin-polarised, light settings): from 3.8 min to 6.4 min (both of those: 245 k-points) on 4 vCPUs (AMD EPYC), summing to 14 min.", "r²SCAN single point (24 atoms, 120 k-points, spin-polarised, light settings): 3.0 min on 16 vCPUs (AMD EPYC).", "r²SCANh single point, 3 runs (12 atoms, 100 k-points): from 95 s to 12 min (spin-polarised) on 16 vCPUs, summing to 23 min.", "r²SCANh relaxation, 2 runs (12 atoms, 100 k-points, 5 steps): 4.3 min and 14 min (spin-polarised) on 16 vCPUs (Intel Xeon).", "Together these used 16 vCPU-hours."]}}